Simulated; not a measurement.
{"conductor": "Ir (fcc)", "boundary": "Σ9 (114)[1-10] symmetric tilt boundary", "disorientation_deg": 38.9, "guest": "H", "series": ["The resistance that guests add to the Σ9 (114)[1-10] symmetric tilt boundary of Ir (fcc)", "The resistance that H adds to conductors' grain boundaries"], "method": "Landauer transmission at zero bias between two semi-infinite perfect crystals, from plane-wave PAW DFT in our DFT code, in r²SCAN, PBEsol, LAK (the meta-GGA of Lebeda, Aschebrock and Kümmel) and PBEsol+SOC (with spin–orbit coupling), all on one structure. The junction's potential comes from a slab of 118 atoms, with about 15 Å or more of each crystal, k-points that span 38 Å or more, a Gaussian smearing of 0.1 eV and no search for lower electronic states. Each crystal's potential comes from a bulk run of its own. The plane waves fade out smoothly around 570 eV in r²SCAN, 480 eV in PBEsol, 570 eV in LAK and 480 eV in PBEsol+SOC. The conductance per area, G, is averaged over the electrons' energies at 300 K, with the atoms at rest, and is summed over 558 inequivalent k-points in r²SCAN, which the program refined. With G₁ and G₂ the perfect crystals' ballistic conductances, the specific resistance is 1/G − (1/G₁ + 1/G₂)/2, a formula that takes the arriving electrons' directions to be randomised. 1 fΩ m² is 10⁻¹⁵ Ω m². Those sizes and methods are of the cell with 3.19 guests per nm². The clean boundary has the same cutoffs, in its own repeat.", "structure_found_by": "The clean boundary is flat, ordered and at 0 K. 18,417 trials on interatomic potentials, ranked by the learned potential PET-MAD, proposed its forms. r²SCAN relaxed the best in a periodic bicrystal, whose boundaries are about 12 Å apart, and this is the lowest that ended soundly, or the simplest that ties with it. It was then set between two perfect crystals at r²SCAN's lattice, which were held at the offset of that bicrystal's grains, and r²SCAN relaxed the 23 Å between them again, in a slab with about 7 Å or more of each. At 0.8 guests per nm², a learned potential proposed the guest's sites, r²SCAN relaxed 8 of them, and the lowest sound one was taken. Each denser cell starts from that site in a smaller repeat, with no new search, so it needn't be the lowest form at its coverage, and whether it would form wasn't calculated. Every cell was relaxed as a bicrystal with guests at one of its two boundaries, whose grains could part and slide, and then between perfect crystals as the clean one was. The guests are an ordered array, and not a random one. The dilute guest had no moment over 0.1 μB, so no cell has spin.", "tests": "On 15 ordered grain boundaries in 11 conductors, 25 Å of each crystal in the slab changed the resistance by at most 0.5%. Relaxing a region about 10 Å thicker around each of those boundaries changed its resistance by at most 2%. As a second code, SIESTA with TBtrans repeated 200 of our smaller ordered boundaries in PBEsol, on the same structures and by the same formula. Of those, 95 had a guest, and 183 were drawn at random. It gave no result on 2 more. Our DFT code's whole resistance differed from SIESTA's by a median 1.3%, and by at most 20%. In seven null tests, in which the guest was the host's own atom in a shaken supercell, the resistance came within 1.5% of the clean boundary's, and our margin for a real change is twice that. Without the refined run, what the guests add in the main method moved by a median 0.2% of the clean boundary's resistance, and by at most 3%, in 51 cells of 19 cases. A null test at copper's coherent twin was then 3.6% off, so without that run the margin is 7% at a boundary that reflects under a tenth.", "lab_check": "We found no usable measurement of what a known amount of an impurity adds to a boundary's resistance. On elemental metals' clean boundaries this method missed its lab check, as in earlier studies, since real polycrystals resisted up to several times as much.", "doubts": ["Some of these results are doubtful; see the notes after them."], "the_dilute_site": {"about": "In r²SCAN, PBEsol and RPBE, on r²SCAN's structures, scaled to each method's lattice, at a fixed length and at 0 K. A negative energy favours the boundary over the guest's lowest site in the bulk. In 20 tests, twice the area moved such an energy by about 0.04 eV on average (3 to 6% of the mean size), and by 0.2 eV at most. The lab check above isn't of these energies.", "sort": "an added atom", "distance_from_the_boundary's_plane_A": 0.75, "segregation_energy_eV": {"r²SCAN": -0.8, "PBEsol": -0.76, "RPBE": -0.71}}, "by_coverage": [{"guests_per_nm2": 0.8, "guests'_spacing_along_their_rows_and_between_those_A": [10.9, 11.5], "doubts": ["Some of these results are doubtful; see the notes after them."], "results": {"r²SCAN": {"specific_resistance_fOhm_m2": 0.533, "conductance_per_fOhm_m2": 0.9783, "perfect_crystal's_ballistic_conductance_per_fOhm_m2": 2.04, "percent_of_channels_reflected": 52.1, "program's_estimate_of_the_k_sum's_error_in_the_conductance_percent": 0.7}, "PBEsol": {"specific_resistance_fOhm_m2": 0.528, "conductance_per_fOhm_m2": 0.9872, "perfect_crystal's_ballistic_conductance_per_fOhm_m2": 2.06, "percent_of_channels_reflected": 52.1, "program's_estimate_of_the_k_sum's_error_in_the_conductance_percent": 0.8}, "LAK": {"specific_resistance_fOhm_m2": 0.551, "conductance_per_fOhm_m2": 0.9544, "perfect_crystal's_ballistic_conductance_per_fOhm_m2": 2.01, "percent_of_channels_reflected": 52.6, "program's_estimate_of_the_k_sum's_error_in_the_conductance_percent": 0.7}, "PBEsol+SOC": {"no_result": "It ran out of memory."}}, "clean_boundary's_specific_resistance_fOhm_m2": {"r²SCAN": 0.55, "PBEsol": 0.543, "LAK": 0.57, "PBEsol+SOC": 0.584}, "added_resistance_fOhm_m2": {"r²SCAN": -0.017, "PBEsol": -0.015, "LAK": -0.019}, "added_as_percent_of_the_clean": {"r²SCAN": -3, "PBEsol": -3, "LAK": -3}, "agreement": "The change is within our margin of 3% in some of the methods.", "in_r²SCAN": {"guest's_neighbours_within_1.25_times_its_shortest_bonds_A": {"Ir": [1.74, 1.95, 2.03, 2.27, 2.27]}, "widening_over_the_clean_boundary_A": 0.02, "grains'_slide_from_the_start_A": 0.03, "largest_change_in_a_distance_under_3.5_A_from_the_start_A": 0.03, "guest's_Bader_charge_e": -0.07}, "notes_on_the_results": {"doubts": ["In r²SCAN and PBEsol and LAK this cell or the clean one lacks the second, refined self-consistent run, so their difference is less sure."]}}, {"guests_per_nm2": 3.19, "guests'_spacing_along_their_rows_and_between_those_A": [2.7, 11.5], "doubts": ["Some of these results are doubtful; see the notes after them."], "results": {"r²SCAN": {"specific_resistance_fOhm_m2": 0.509, "conductance_per_fOhm_m2": 1.003, "perfect_crystal's_ballistic_conductance_per_fOhm_m2": 2.05, "percent_of_channels_reflected": 51.0, "program's_estimate_of_the_k_sum's_error_in_the_conductance_percent": 0.7}, "PBEsol": {"specific_resistance_fOhm_m2": 0.503, "conductance_per_fOhm_m2": 1.013, "perfect_crystal's_ballistic_conductance_per_fOhm_m2": 2.06, "percent_of_channels_reflected": 50.9, "program's_estimate_of_the_k_sum's_error_in_the_conductance_percent": 0.8}, "LAK": {"specific_resistance_fOhm_m2": 0.526, "conductance_per_fOhm_m2": 0.9784, "perfect_crystal's_ballistic_conductance_per_fOhm_m2": 2.02, "percent_of_channels_reflected": 51.5, "program's_estimate_of_the_k_sum's_error_in_the_conductance_percent": 0.6}, "PBEsol+SOC": {"specific_resistance_fOhm_m2": 0.537, "conductance_per_fOhm_m2": 0.9517, "perfect_crystal's_ballistic_conductance_per_fOhm_m2": 1.95, "percent_of_channels_reflected": 51.1, "program's_estimate_of_the_k_sum's_error_in_the_conductance_percent": 0.7}}, "clean_boundary's_specific_resistance_fOhm_m2": {"r²SCAN": 0.55, "PBEsol": 0.543, "LAK": 0.57, "PBEsol+SOC": 0.584}, "added_resistance_fOhm_m2": {"r²SCAN": -0.041, "PBEsol": -0.041, "LAK": -0.043, "PBEsol+SOC": -0.047}, "added_as_percent_of_the_clean": {"r²SCAN": -8, "PBEsol": -7, "LAK": -8, "PBEsol+SOC": -8}, "agreement": "All 4 methods with a value have it lower the resistance, by 7% to 8%.", "in_r²SCAN": {"guest's_neighbours_within_1.25_times_its_shortest_bonds_A": {"Ir": [1.74, 1.87, 2.1]}, "widening_over_the_clean_boundary_A": 0.06, "grains'_slide_from_the_start_A": 0.13, "largest_change_in_a_distance_under_3.5_A_from_the_start_A": 0.21, "guest's_Bader_charge_e": -0.08}, "notes_on_the_results": {"doubts": ["In r²SCAN and PBEsol and LAK and PBEsol+SOC this cell or the clean one lacks the second, refined self-consistent run, so their difference is less sure."]}}], "the_boundary": {"about": "In r²SCAN, for the clean boundary in the periodic bicrystal. A bond joins atoms within 3.28 Å. An atom is disturbed if its neighbours lie, as a root mean square, over a tenth of the shortest bond from their places in either grain.", "lattice_constants_A": [3.845, 3.845, 3.845], "energy_J_m2": 1.63, "excess_volume_A3_per_A2": 0.31, "repeat's_area_A2": 31.4, "the_boundary's_plane_is": "no mirror or glide plane", "disturbed_atoms_per_nm2": 38.3, "net_bonds_missing_per_nm2": 19.1, "shortest_distances_A": {"bicrystal": {"Ir–Ir": 2.56}, "bulk": {"Ir–Ir": 2.72}}}, "structure_at_3.19_guests_per_nm2": {"guest's_place_among_the_atoms_between_counted_from_0": 24, "repeat_in_the_plane_A": [[2.7188, 0.0, 0.0], [0.0, 11.5349, 0.0]], "lower_crystal": {"fills_the_heights_below_A": 0.016, "vectors_A": [[-2.7188, 0.0, 0.0], [0.0, -11.5349, 0.0], [1.3594, -4.4858, 0.4531]], "atoms_A": [["Ir", 2.039, 1.365, 5.68]]}, "atoms_between_A": [["Ir", 2.039, 9.056, 0.248], ["Ir", 0.68, 4.573, 0.698], ["Ir", 2.039, 0.08, 1.15], ["Ir", 0.68, 7.139, 1.607], ["Ir", 2.039, 2.648, 2.042], ["Ir", 0.68, 9.701, 2.524], ["Ir", 2.039, 5.214, 2.96], ["Ir", 0.68, 0.724, 3.403], ["Ir", 2.039, 7.785, 3.881], ["Ir", 0.68, 3.28, 4.3], ["Ir", 2.039, 10.352, 4.797], ["Ir", 0.68, 5.867, 5.219], ["Ir", 2.039, 1.355, 5.672], ["Ir", 0.68, 8.443, 6.158], ["Ir", 2.039, 3.918, 6.531], ["Ir", 0.68, 10.969, 7.065], ["Ir", 2.039, 6.533, 7.484], ["Ir", 0.68, 1.96, 7.933], ["Ir", 2.039, 9.059, 8.486], ["Ir", 0.68, 4.623, 8.694], ["Ir", 2.04, 0.041, 9.408], ["Ir", 0.68, 7.14, 9.8], ["Ir", 2.039, 2.781, 10.046], ["Ir", 0.68, 9.648, 10.813], ["H", 2.04, 0.878, 10.93], ["Ir", 0.68, 4.944, 11.237], ["Ir", 2.039, 7.138, 12.189], ["Ir", 0.68, 2.293, 12.246], ["Ir", 2.04, 11.343, 12.464], ["Ir", 2.039, 4.428, 13.397], ["Ir", 0.68, 9.122, 13.58], ["Ir", 2.039, 1.936, 14.402], ["Ir", 0.68, 6.482, 14.55], ["Ir", 2.039, 10.933, 15.099], ["Ir", 0.68, 3.886, 15.645], ["Ir", 2.039, 8.366, 15.926], ["Ir", 0.68, 1.281, 16.562], ["Ir", 2.039, 5.823, 16.887], ["Ir", 0.68, 10.273, 17.349], ["Ir", 2.039, 3.235, 17.882], ["Ir", 0.68, 7.74, 18.234], ["Ir", 2.039, 0.658, 18.784], ["Ir", 0.68, 5.174, 19.171], ["Ir", 2.039, 9.646, 19.625], ["Ir", 0.68, 2.594, 20.123], ["Ir", 2.039, 7.091, 20.521], ["Ir", 0.68, 0.024, 21.019], ["Ir", 2.039, 4.528, 21.449], ["Ir", 0.68, 9.003, 21.903], ["Ir", 2.039, 1.954, 22.37], ["Ir", 0.68, 6.447, 22.799], ["Ir", 2.039, 10.924, 23.272]], "upper_crystal": {"fills_the_heights_above_A": 23.494, "vectors_A": [[2.7188, 0.0, 0.0], [0.0, 11.5349, 0.0], [-1.3594, 4.4858, 0.4531]], "atoms_A": [["Ir", 0.68, 10.288, 17.376]]}}, "notes_on_the_results": {"doubts": ["Few or none of the search's random starts led straight to this form, so a lower one may well exist."]}, "run_times": ["r²SCAN relaxation between two leads, in our DFT code (81 atoms): 20 s on one H200.", "r²SCAN relaxation of a bicrystal and its third vector, in our DFT code, 2 runs (200 to 201 atoms): 287 to 1,057 s each on 32 vCPUs (AMD EPYC).", "r²SCAN relaxation between two leads, in our DFT code, in which at least one calculation stopped for want of memory: 498 s on 32 vCPUs (AMD EPYC).", "r²SCAN relaxation between two leads, in our DFT code (325 atoms): 123 s on one H100.", "r²SCAN transmission in our DFT code (469 atoms): 2,970 s on one H100.", "PBEsol transmission in our DFT code (469 atoms): 992 s on one H100.", "LAK transmission in our DFT code (469 atoms): 2,765 s on one H100.", "transmission in our DFT code, with no result as it ran out of memory, 3 runs: 47 to 58 s each on one H100.", "PBEsol+SOC transmission in our DFT code, in which at least one calculation stopped for want of memory, 3 runs: 5 to 15 s each on 32 vCPUs (Intel Xeon).", "r²SCAN transmission in our DFT code, 2 runs (117 to 118 atoms): 1,799 to 2,521 s each on 32 vCPUs (Intel Xeon).", "PBEsol transmission in our DFT code, 2 runs (117 to 118 atoms): 1,134 to 1,196 s each on 32 vCPUs (AMD EPYC, AMD EPYC 9755).", "LAK transmission in our DFT code, 2 runs (117 to 118 atoms): 1,402 to 1,858 s each on 32 vCPUs (AMD EPYC 9755, Intel Xeon).", "PBEsol+SOC transmission in our DFT code, 2 runs (117 to 118 atoms): 293 to 496 s each on one H100.", "r²SCAN relaxation of a bicrystal and its third vector, in our DFT code, 2 runs (50 to 51 atoms): 148 to 262 s each on 16 vCPUs (Intel Xeon).", "r²SCAN relaxation between two leads, in our DFT code (82 atoms): 355 s on 32 vCPUs (Intel Xeon)."]}